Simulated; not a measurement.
{"formula": "Ga5Bi", "space_group": "Cmmm", "property": "Bader charges", "method": {"name": "r²SCAN, with Bader's analysis of the density", "program": "our DFT code", "known_error": "In our tests on over 100 crystals, our DFT code's and VASP's mean charges of an element differed by 0.01 e in the median, and by about 0.3 e at most, in perchlorates, where our DFT code's match a calculation with all the electrons."}, "notes": ["A Bader charge is not an oxidation state: in a salt it's usually smaller, and in an alloy it also counts how the atoms share the space.", "Our own script averages the atoms' charges, and gives any maximum of the density on a bond between two like atoms of a non-metal or metalloid to those atoms.", "Electrons between the atoms, as in an electride, count as an atom's unless the density has a maximum there.", "The values leave out spin–orbit coupling."], "caution": "The crystal's structure or ground state is in some doubt; see the notes after the results.", "values": {"mean_charges_e": {"Ga": 0.01, "Bi": -0.06}, "mean_basin_volumes_Å3": {"Ga": 19.5, "Bi": 28.7}}, "structure": {"cell": {"a": 5.257, "b": 12.139, "c": 3.952}, "sites": [["Ga", "2a", 0, 0, 0], ["Ga", "4i", 0, 0.3006, 0], ["Ga", "4j", 0, 0.1537, 0.5], ["Bi", "2c", 0.5, 0, 0.5]], "relaxed_in": "r²SCAN", "starting_structure": "a calculated one from the Alexandria database"}, "ground_state": {"method": "r²SCAN", "program": "our DFT code", "energy_above_hull_meV_per_atom": 195, "magnetic_order": "none"}, "notes_on_the_results": {"notes": ["The remaining notes are on the crystal's structure and ground state.", "The crystal's relaxation moved far from the starting structure."]}, "run_times": {"this_property": ["Our DFT code, r²SCAN single point with Bader charges (6 atoms, 720 k-points): 18 s on 4 vCPUs (AMD EPYC)."]}}